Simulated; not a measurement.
{"formula": "Zr6GaBi2", "space_group": "P-62m", "property": "plasma frequency and Fermi velocity", "method": {"name": "r²SCAN", "program": "The DFT code and BoltzTraP2 26.3.1", "known_error": "In our tests on 28 metals, its plasma frequencies missed the measured ones by 13% in the median and were mostly too high, most of all in the magnets Fe and FeSn, at 1.7 and 2.6 times the measured."}, "notes": ["BoltzTraP2 interpolated the bands from 108 irreducible k-points. The sums over the Fermi surface are at 300 K, without spin–orbit coupling. The plasma frequency is Drude's, unscreened. All electrons are taken to have one mean free path λ, which isn't calculated. Correlations that make electrons heavier are left out."], "structure": {"cell": {"a": 7.709, "c": 3.996}, "sites": [["Zr", "3f", 0.3941, 0, 0], ["Zr", "3g", 0.7613, 0, 0.5], ["Ga", "1a", 0, 0, 0], ["Bi", "2d", "1/3", "2/3", 0.5]], "relaxed_in": "r²SCAN", "starting_structure": "a calculated one from the Open Quantum Materials Database"}, "values": {"plasma_frequency_eV": 1.85, "rms_fermi_velocity_1e5_m_per_s": 2.93, "resistivity_times_mean_free_path_1e-16_ohm_m2": 45.3, "lowest_plasma_frequency_eV": 1.33, "highest_plasma_frequency_eV": 2.6, "resistivity_times_mean_free_path_along_best_axis_1e-16_ohm_m2": 24.1, "resistivity_times_mean_free_path_along_worst_axis_1e-16_ohm_m2": 81.1}, "ground_state": {"method": "r²SCAN", "program": "dft", "energy_above_hull_meV_per_atom": 0, "magnetic_order": "none"}, "notes_on_the_results": {"notes": ["The plasma frequency is 1.33 eV in the ab plane and 2.60 along c, with a root mean square of 1.85. On their own k-mesh, these sums have 0.35 states per eV and atom at the Fermi level.", "The resistivity times λ is 81.1 × 10⁻¹⁶ Ω m² in the ab plane and 24.1 along c, with a harmonic mean of 45.3."]}, "run_times": {"this_property": ["r²SCAN single point with band energies (9 atoms, 250 k-points, bands at 49 k-points): 22 s on 4 vCPUs (Intel Xeon).", "r²SCAN single point with band energies, 2 runs (9 atoms, 250 k-points): 11 s (bands at 108 k-points) and 20 s (bands at 320 k-points) on 16 vCPUs (AMD EPYC).", "BoltzTraP2, band interpolation and Boltzmann transport, 2 runs (9 atoms, 5 bands): 2 s (49 irreducible k-points) and 3 s (108 irreducible k-points) on 4 vCPUs (AMD EPYC).", "Together these used 10 vCPU-minutes."]}}